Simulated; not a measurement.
{"formula": "Nb2O3", "space_group": "C2/c", "property": "plasma frequency and Fermi velocity", "method": {"name": "r²SCAN", "program": "The DFT code and BoltzTraP2 26.3.1", "known_error": "In our tests on 28 metals, its plasma frequencies missed the measured ones by 13% in the median and were mostly too high, most of all in the magnets Fe and FeSn, at 1.7 and 2.6 times the measured."}, "notes": ["BoltzTraP2 interpolated the bands from 516 irreducible k-points. The sums over the Fermi surface are at 300 K, without spin–orbit coupling. The plasma frequency is Drude's, unscreened. All electrons are taken to have one mean free path λ, which isn't calculated. Correlations that make electrons heavier are left out."], "caution": "The crystal's structure or ground state is in some doubt; see the notes after the results.", "structure": {"cell": {"a": 9.343, "b": 5.236, "c": 5.179, "beta": 116.91}, "sites": [["Nb", "8f", 0.0833, 0.2096, 0.032], ["O", "4e", 0, 0.4497, 0.25], ["O", "8f", 0.1802, 0.1351, 0.74]], "relaxed_in": "r²SCAN", "starting_structure": "a calculated one from the Alexandria database"}, "values": {"plasma_frequency_eV": 1.93, "rms_fermi_velocity_1e5_m_per_s": 2.68, "resistivity_times_mean_free_path_1e-16_ohm_m2": 37.2, "lowest_plasma_frequency_eV": 1.33, "highest_plasma_frequency_eV": 2.7, "resistivity_times_mean_free_path_along_best_axis_1e-16_ohm_m2": 21.5, "resistivity_times_mean_free_path_along_worst_axis_1e-16_ohm_m2": 63.6}, "ground_state": {"method": "r²SCAN", "program": "dft", "energy_above_hull_meV_per_atom": 39, "magnetic_order": "none"}, "notes_on_the_results": {"notes": ["The plasma frequency is 2.70 eV along c, 1.46 normal to the bc plane and 1.33 along b, with a root mean square of 1.93.", "The resistivity times λ is 21.5 × 10⁻¹⁶ Ω m² at 3° from c, 54.0 at 3° from the normal to the bc plane and 63.6 along b, with a harmonic mean of 37.2.", "The remaining notes are on the crystal's structure and ground state.", "The crystal lies 39 meV per atom above another structure of this formula, one built by analogy with a form of TiNb₃O₆, in space group R-3."]}, "run_times": {"this_property": ["r²SCAN single point with band energies, 3 runs (10 atoms, 448 k-points): from 7 s (bands at 184 k-points) to 10 s (bands at 320 k-points) on 16 vCPUs (AMD EPYC), summing to 27 s.", "BoltzTraP2, band interpolation and Boltzmann transport, 2 runs (10 atoms, 3 bands): 3 s (184 irreducible k-points) and 3 s (516 irreducible k-points) on 4 vCPUs (Intel Xeon).", "Together these used 7.6 vCPU-minutes."]}}